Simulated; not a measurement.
{"series": "Core levels after adsorption of the disubstituted silanes, SiH2X2, on bare RuAl(110)", "what_changes": "the group X", "about": "These values are gathered from the members' own records, and the series may have further members that aren't given here. A pair of members is compared in the methods that have both. The methods disagree on it if two put it in opposite orders, each by more than any stated margin, and it's otherwise too close to tell if one is within that margin. Signs are counted likewise. A percentage is null where the mean size is within the margin. Agreement between methods doesn't show that they're right.", "quantities": [{"quantity": "Si 2p3/2 binding energy from the Fermi level, in eV", "methods_and_checks": ["Plane-wave PAW DFT in VASP 6.6.1, as the difference of total energies with and without a core hole, corrected on a surface for the hole's periodic images. Each functional takes the same structure, which r²SCAN+rVV10 in our DFT code relaxed, mostly from a learned potential's proposal. Each element's binding energies are tied to one measured line, so the functionals' agreement on their size shows little, and it's their changes between members that test them. The runs have a frozen core, and on our test molecules r²SCAN's 2p shifts of Al, Si, P and S were on average 6 to 7% larger than all-electron PySCF's, by up to 0.6 eV, and some metals' were off by as large a share or more. A small shift whose initial- and final-state parts nearly cancel can be off by a larger one. A member with unlike atoms of an element gives the sort that its note names. Unless the quantity names an element, that atom can be of another element from one member to the next, as the one that binds comes first. Outside metals each face has its own zero, its vacuum level, so a change of binding energy between faces includes that of their potentials, and spectra wouldn't show it as it stands. Members can differ in their site and coverage, and their own records have the known errors."], "members": [{"member": "SiH2Cl2", "note": "2p3/2 of Si in SiH2Cl2, bonded to 2 H and 2 Cl; its sort is unchecked against measurements", "r²SCAN": 102.48, "RPBE": 102.29, "PBEsol": 102.23}, {"member": "SiH2I2", "note": "2p3/2 of Si in SiH2I2, bonded to 2 H and 2 I; its sort is unchecked against measurements", "r²SCAN": 101.15, "RPBE": 101.04, "PBEsol": 101.08}, {"member": "SiH2(NMe2)2", "note": "2p3/2 of Si in SiH2(NMe2)2, bonded to 2 H and 2 N, and to 2 Ru of the surface; its sort is unchecked against measurements", "r²SCAN": 99.99, "RPBE": 100.02, "PBEsol": 100.01}], "agreement": {"margin": 0.1, "all methods": {"on_each_member's_sign": {"agree": 3, "disagree": 0}, "on_each_pair's_order": {"agree": 3, "disagree": 0}}, "RPBE against r²SCAN": {"on_each_member's_sign": {"agree": 3, "disagree": 0}, "on_each_pair's_order": {"agree": 3, "disagree": 0}, "mean_difference": -0.09, "mean_absolute_difference_as_percent_of_the_mean_size": 0.1, "mean_absolute_difference_in_changes_between_members_as_percent_of_their_mean_size": 8.8}, "PBEsol against r²SCAN": {"on_each_member's_sign": {"agree": 3, "disagree": 0}, "on_each_pair's_order": {"agree": 3, "disagree": 0}, "mean_difference": -0.1, "mean_absolute_difference_as_percent_of_the_mean_size": 0.1, "mean_absolute_difference_in_changes_between_members_as_percent_of_their_mean_size": 10.8}}}, {"quantity": "shift of the named atom's line from the free molecule's, in eV", "methods_and_checks": ["Plane-wave PAW DFT in VASP 6.6.1, as the difference of total energies with and without a core hole, corrected on a surface for the hole's periodic images. Each functional takes the same structure, which r²SCAN+rVV10 in our DFT code relaxed, mostly from a learned potential's proposal. Each element's binding energies are tied to one measured line, so the functionals' agreement on their size shows little, and it's their changes between members that test them. The runs have a frozen core, and on our test molecules r²SCAN's 2p shifts of Al, Si, P and S were on average 6 to 7% larger than all-electron PySCF's, by up to 0.6 eV, and some metals' were off by as large a share or more. A small shift whose initial- and final-state parts nearly cancel can be off by a larger one. A member with unlike atoms of an element gives the sort that its note names. Unless the quantity names an element, that atom can be of another element from one member to the next, as the one that binds comes first. Outside metals each face has its own zero, its vacuum level, so a change of binding energy between faces includes that of their potentials, and spectra wouldn't show it as it stands. Members can differ in their site and coverage, and their own records have the known errors."], "members": [{"member": "SiH2Cl2", "note": "2p3/2 of Si in SiH2Cl2, bonded to 2 H and 2 Cl; counted from free SiH2Cl2's Si bonded to 2 H and 2 Cl; its sort is unchecked against measurements", "r²SCAN": -1.63, "RPBE": -1.82, "PBEsol": -1.71}, {"member": "SiH2I2", "note": "2p3/2 of Si in SiH2I2, bonded to 2 H and 2 I; counted from free SiH2I2's Si bonded to 2 H and 2 I; its sort is unchecked against measurements", "r²SCAN": -2.13, "RPBE": -2.22, "PBEsol": -2.09}, {"member": "SiH2(NMe2)2", "note": "2p3/2 of Si in SiH2(NMe2)2, bonded to 2 H and 2 N, and to 2 Ru of the surface; counted from free SiH2(NMe2)2's Si bonded to 2 H and 2 N; its sort is unchecked against measurements", "r²SCAN": -1.6, "RPBE": -1.66, "PBEsol": -1.48}], "agreement": {"margin": 0.1, "all methods": {"on_each_member's_sign": {"agree": 3, "disagree": 0}, "on_each_pair's_order": {"agree": 2, "disagree": 0, "too_close_to_tell": 1}}, "RPBE against r²SCAN": {"on_each_member's_sign": {"agree": 3, "disagree": 0}, "on_each_pair's_order": {"agree": 2, "disagree": 0, "too_close_to_tell": 1}, "mean_difference": -0.113, "mean_absolute_difference_as_percent_of_the_mean_size": 6.3, "mean_absolute_difference_in_changes_between_members_as_percent_of_their_mean_size": 24.5}, "PBEsol against r²SCAN": {"on_each_member's_sign": {"agree": 3, "disagree": 0}, "on_each_pair's_order": {"agree": 2, "disagree": 0, "too_close_to_tell": 1}, "mean_difference": 0.0267, "mean_absolute_difference_as_percent_of_the_mean_size": 4.5, "mean_absolute_difference_in_changes_between_members_as_percent_of_their_mean_size": 37.7}}}, {"quantity": "shift from the substrate's own line, of a surface atom that the species has changed, in eV", "methods_and_checks": ["Plane-wave PAW DFT in VASP 6.6.1, as the difference of total energies with and without a core hole, corrected on a surface for the hole's periodic images. Each functional takes the same structure, which r²SCAN+rVV10 in our DFT code relaxed, mostly from a learned potential's proposal. Each element's binding energies are tied to one measured line, so the functionals' agreement on their size shows little, and it's their changes between members that test them. The runs have a frozen core, and on our test molecules r²SCAN's 2p shifts of Al, Si, P and S were on average 6 to 7% larger than all-electron PySCF's, by up to 0.6 eV, and some metals' were off by as large a share or more. A small shift whose initial- and final-state parts nearly cancel can be off by a larger one. A member with unlike atoms of an element gives the sort that its note names. Unless the quantity names an element, that atom can be of another element from one member to the next, as the one that binds comes first. Outside metals each face has its own zero, its vacuum level, so a change of binding energy between faces includes that of their potentials, and spectra wouldn't show it as it stands. Members can differ in their site and coverage, and their own records have the known errors."], "members": [{"member": "SiH2Cl2", "note": "3d5/2 of surface Ru bonded to 6 Al and 4 Ru, and to Cl of the species; its sort is unchecked against measurements", "r²SCAN": 0.0, "RPBE": -0.01, "PBEsol": 0.02}, {"member": "SiH2I2", "note": "3d5/2 of surface Ru bonded to 6 Al and 4 Ru, and to I of the species; its sort is unchecked against measurements", "r²SCAN": 0.11, "RPBE": 0.1, "PBEsol": 0.11}, {"member": "SiH2(NMe2)2", "note": "3d5/2 of surface Ru bonded to 6 Al and 4 Ru, and to N and Si of the species; its sort is unchecked against measurements", "r²SCAN": 0.36, "RPBE": 0.32, "PBEsol": 0.32}], "agreement": {"margin": 0.1, "all methods": {"on_each_member's_sign": {"agree": 1, "disagree": 0, "too_close_to_tell": 2}, "on_each_pair's_order": {"agree": 2, "disagree": 0, "too_close_to_tell": 1}}, "RPBE against r²SCAN": {"on_each_member's_sign": {"agree": 1, "disagree": 0, "too_close_to_tell": 2}, "on_each_pair's_order": {"agree": 3, "disagree": 0}, "mean_difference": -0.02, "mean_absolute_difference_as_percent_of_the_mean_size": 12.8, "mean_absolute_difference_in_changes_between_members_as_percent_of_their_mean_size": 8.3}, "PBEsol against r²SCAN": {"on_each_member's_sign": {"agree": 2, "disagree": 0, "too_close_to_tell": 1}, "on_each_pair's_order": {"agree": 2, "disagree": 0, "too_close_to_tell": 1}, "mean_difference": -0.00667, "mean_absolute_difference_as_percent_of_the_mean_size": 12.8, "mean_absolute_difference_in_changes_between_members_as_percent_of_their_mean_size": 16.7}}}]}